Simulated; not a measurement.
{"formula": "Na2O", "space_group": "Fm-3m", "property": "infrared spectrum", "method": {"name": "r²SCAN, from the harmonic vibrations at Γ and the Born charges", "program": "dft", "known_error": "In our tests of r²SCAN on 200 measured infrared and Raman lines of 41 crystals, half of the frequencies were within 1.6% and nine in ten within 7%, soft ones worst, but no intensity was compared with a measurement."}, "notes": ["By symmetry, the optical modes are T2g, seen in Raman spectra alone; and T1u, seen in infrared spectra alone.", "Only a few kinds of bond are examined in naming a mode's motion, so it may also stretch others.", "The lines are at their harmonic, transverse frequencies. Stability away from Γ wasn't calculated. Intensities are areas, averaged over directions and for a mole of the formula as it's written. A relative one has the largest as 100, and is null where symmetry forbids the line. Only the main shares of the kinetic energy are given.", "The remaining notes are on the crystal's structure and ground state.", "The gap in r²SCAN is typically 20 to 30% too narrow, by our tests."], "values": {"infrared_active_lines": 1, "strongest_line_cm-1": 298, "its_intensity_km_per_mol": 794, "total_intensity_km_per_mol": 794, "highest_polar_longitudinal_frequency_cm-1": 449, "lines": [{"frequency_cm-1": 245, "symmetry": "T2g", "relative_intensity": null, "raman_active": true, "kinetic_energy": "Na 100%"}, {"frequency_cm-1": 298, "symmetry": "T1u", "relative_intensity": 100, "raman_active": false, "kinetic_energy": "O 74%, Na 26%", "motion": "stretches Na–O"}]}, "structure": {"cell": {"a": 5.498}, "sites": [["Na", "8c", 0.25, 0.25, 0.25], ["O", "4a", 0, 0, 0]], "relaxed_in": "r²SCAN", "starting_structure": "a measured one from the Crystallography Open Database"}, "ground_state": {"method": "r²SCAN", "program": "dft", "energy_above_hull_meV_per_atom": 0, "magnetic_order": "none"}, "notes_on_the_results": {"notes": ["The Born charges, as means over directions and each element's atoms, are 0.90 for Na and −1.79 for O. A flat surface's strongest phonon polariton, at which the permittivity is −1, lies at 415 cm⁻¹."]}, "run_times": {"this_property": ["r²SCAN DFPT Γ-point phonons, permittivity and Born charges with their ground state (3 atoms, 7×7×7 k-mesh, further k-points of its own for the field's response): 10 s on 4 vCPUs (AMD EPYC)."]}}